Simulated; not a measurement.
{"formula": "MnSnOCl2", "space_group": "Cmcm", "property": "orbital make-up of the electronic states", "method": {"name": "r²SCAN+U+rVV10 (U = 1.7 eV on Mn), with Löwdin's projections of the states", "program": "our DFT code", "known_error": "In our tests on eleven compounds of Cr to Ni, VASP's U, which acts on other orbitals than our DFT code's, gave the d states 1 to 9 points more of the valence edge, in one made the lowest empty state another band's, and moved the d states' centre up by up to 0.4 eV and the anion's p down by up to 0.6 in the five where those were compared, while another choice of orbitals often changes a share by 10 to 60% of itself."}, "notes": ["Our DFT code projects the states on free atoms' orbitals, made orthogonal by Löwdin's method, and our own script averages over energy, so counts and shares are approximate.", "A shell's centre is the mean energy of the middle 80% of its filled states, over all its element's atoms, and its marks are the means around their 10% and 90% points. Its count includes its share of the bonds, so a formally empty shell has one too.", "What a shell has below the lowest energy that is counted, as in the 2s bands of N, O and F, is left out, so its count can be short.", "Energies are from the valence-band top, and states are counted down to −12 eV, or −17 for Sn 5s. A shell may have gaps between its marks, so its centre is a mean and needn't be a level. Weight in a distant band can pull a mark far out, and the centre too.", "The U lowers the filled states of the shell that it acts on and raises the empty ones, so these figures depend on its size.", "The shares of the highest filled and the lowest empty state are means over any states that are degenerate with them. Those within 0.3 eV can differ, since a flatter band nearby can outweigh that state.", "The rest of the states lies in shells that aren't named, such as most elements' outer s, or in no orbital, as between the atoms. Most metals' empty p shells aren't projected on, so their neighbours' counts and shares take in part of that weight.", "These states are calculated without spin–orbit coupling, which would split Sn 5p.", "The remaining notes are on the crystal's structure and ground state.", "In our tests on five chlorides and bromides, the gap in r²SCAN with a U was up to 1.5 eV too narrow.", "r²SCAN+U+rVV10 can choose the wrong magnetic order, or give one to a crystal that really has none."], "structure": {"cell": {"a": 3.485, "b": 13.85, "c": 8.502}, "sites": [["Mn", "4a", 0, 0, 0], ["Sn", "4c", 0, 0.336, 0.25], ["O", "4c", 0, 0.9335, 0.25], ["Cl", "8f", 0, 0.3774, 0.5649]], "relaxed_in": "r²SCAN+U+rVV10 (U = 1.7 eV on Mn)", "starting_structure": "a calculated one from the Alexandria database"}, "values": {"filled_shells": {"Mn 3d": {"electrons_per_atom": 5.2, "centre_eV": -3.14, "lower_mark_eV": -4.9, "upper_mark_eV": -0.9}, "Sn 5s": {"electrons_per_atom": 1.7, "centre_eV": -4.2, "lower_mark_eV": -6.8, "upper_mark_eV": -0.2}, "Sn 5p": {"electrons_per_atom": 1.2, "centre_eV": -2.9, "lower_mark_eV": -5.2, "upper_mark_eV": -0.2}, "O 2p": {"electrons_per_atom": 5.1, "centre_eV": -2.98, "lower_mark_eV": -5.6, "upper_mark_eV": -0.6}, "Cl 3p": {"electrons_per_atom": 5.5, "centre_eV": -3.57, "lower_mark_eV": -5.2, "upper_mark_eV": -1.5}}, "shares_within_0.3_eV_of_the_valence_band_top_percent": {"Sn 5s": 29, "O 2p": 24, "Cl 3p": 22, "Sn 5p": 16, "Mn 3d": 7, "the rest": 2}, "shares_within_0.3_eV_of_the_conduction_band_bottom_percent": {"Sn 5p": 64, "O 2p": 10, "Mn 3d": 4, "Cl 3p": 3, "Sn 5s": 2, "the rest": 18}, "shares_of_the_highest_filled_state_percent": {"Cl 3p": 26, "O 2p": 24, "Sn 5s": 24, "Sn 5p": 15, "Mn 3d": 8, "the rest": 2}, "shares_of_the_lowest_empty_state_percent": {"Sn 5p": 64, "Mn 3d": 4, "Cl 3p": 4, "Sn 5s": 3, "O 2p": 1, "the rest": 24}}, "ground_state": {"method": "r²SCAN+U+rVV10", "program": "our DFT code", "energy_above_hull_meV_per_atom": 110, "magnetic_order": "antiferromagnetic"}, "run_times": {"this_property": ["Our DFT code, r²SCAN+U+rVV10 single point with density of states (20 atoms, 48 k-points, 448-point k-mesh for the density of states, spin-polarised): 1.8 min on 16 vCPUs (Intel Xeon)."]}}